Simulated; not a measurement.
{"material": "amorphous SiO₂/largely crystalline HfO₂ with an oxide layer of 50% Mg and 50% Y", "family": "dipole layers between amorphous silica and largely crystalline hafnia", "design": {"dopant": "Mg", "codopant": "Y", "share": 50}, "added_cations_1e14_per_cm2": {"Mg": 3.63, "Y": 3.63}, "method": "Learned potentials made this structure. NEP89 quenched the two films, and PET-MAD relaxed them, and then, with every mass set to 25 u, melted the middle of the stack at 5000 K, held it at 3200 K for 4.5 ps, cooled it to 1400 K in 9 ps and then to 100 K, and relaxed it. r²SCAN at 500 eV (PAW, Γ point, dipole correction) then relaxed it for up to 12 steps, towards 0.12 eV/Å. Atoms tagged 0 stayed where the potentials put them, and those tagged 2 moved as one body. The undoped stacks' and crystalline oxides' values were calculated beforehand in the DFT code, with the same PAW files. A threshold shift is the vacuum step of a blank, which is the same stack with a layer of HfO₂, less this stack's.", "check_against_measurements": "This method missed its check: for six elements, differences between mean shifts were 0.32 V off, where 0.25 was allowed and predicting no change gives 0.44. That supports a large change's direction, and not its size. The other quantities are unchecked. Measured with Y alone, in other stacks: −0.14 V for 0.1 nm of its oxide, and −0.22 V for 0.7 nm (Zheng et al., IEEE Transactions on Electron Devices, 2022).", "limits": "There is no silicon channel, gate metal or fixed charge, and the layer was put at the interface by hand. The potentials have no explicit long-range electrostatics. PET-MAD's energies favour large dipoles more than r²SCAN's do, so it probably exaggerates differences between layers. The slab's free faces can set its gap. The melt's height is fixed by an assumed volume for each oxide, which the added thickness mostly repeats.", "note": "This is one small glass. Its step scatters from glass to glass by 0.6 to 1.2 V, depending on the layer, so only the mean of many is a prediction. A state's shares are as the DFT code divides it among the atoms, and another division would give other shares.", "zero_of_the_shifts": "The blank only adds HfO₂ to HfO₂, which should shift nothing, yet its vacuum step lies 0.26 ± 0.05 V from that of the stack with no layer, for an unknown cause. So the zero of these shifts is unsure by about that much, and those from the blank were mostly more negative than the measured ones.", "threshold_shift_of_all_cells_V": {"mean": -0.422, "standard_error": 0.072, "cells": 128, "mean_from_the_stack_with_no_layer": -0.158}, "r2SCAN": {"vacuum_step_hafnia_less_silica_eV": -2.199, "slab_gap_eV": 3.777, "highest_filled_state_shares": {"Si": 0.02, "O": 0.94, "Hf": 0.02, "Y": 0.01, "Mg": 0.0}, "lowest_empty_state_shares": {"Si": 0.0, "O": 0.42, "Hf": 0.57, "Y": 0.01, "Mg": 0.0}, "threshold_shift_V": 0.116, "largest_force_left_eV_per_angstrom": 0.146, "dopants": {"Mg": {"effective_coordination_number": 4.61, "oxygen_bond_angstrom": 2.099, "share_of_its_oxygens_on_Si": 0.78, "share_of_its_oxygens_on_Hf": 0.44}, "Y": {"effective_coordination_number": 4.66, "oxygen_bond_angstrom": 2.225, "share_of_its_oxygens_on_Si": 0.68, "share_of_its_oxygens_on_Hf": 0.37}}, "Si_O_Si_bridges": 36, "oxygens_on_one_Si": 24, "O_O_bonds": 0}, "structure_from_the_learned_potentials": {"cell_angstrom": [10.5, 10.5, 29.0], "elements": "Si Si Si O O Si O Si O O O O O Si O Si O Si O O O Si O O Si O O O O O Si Si Si O Si Si O Si O O O O Si O Si O O O O O Si Si O O O Si Si O O O Si O O Si O O O O O O O O Hf O O O Hf O O O O O O O O O O O Hf Hf O O O O Hf O Hf Hf Hf Hf Hf O O O O Hf O Hf O Hf Hf O O O O Hf O O Hf O Hf Hf Hf O O Hf Hf O Hf Hf O O O O Hf O O O O O O O O O O O Y Y Mg Mg O O Mg Y Y O O O O O Mg O", "tags": "100000100111101010100010000011111100110000011010001111111110111101101000122212212212222111111221112121211212122211211122211221112212212111221221111111111111111111", "positions_angstrom": [[8.855, 1.851, 15.662], [4.351, 6.326, 8.964], [2.448, 8.462, 8.116], [2.838, 4.144, 6.276], [7.627, 9.33, 5.418], [5.653, 1.527, 7.865], [5.119, 0.84, 9.174], [7.677, 0.293, 6.112], [6.146, 0.677, 6.546], [8.072, 2.557, 14.482], [3.941, 6.324, 10.512], [2.379, 3.542, 10.251], [8.784, 6.194, 16.932], [7.079, 5.138, 6.218], [7.498, 8.526, 11.443], [1.261, 4.443, 6.525], [4.413, 2.58, 11.95], [0.442, 7.311, 6.466], [4.838, 9.46, 10.791], [1.574, 8.473, 6.732], [0.241, 3.421, 5.724], [9.214, 2.897, 6.041], [10.254, 3.457, 10.413], [8.537, 1.519, 5.382], [8.112, 7.9, 6.048], [5.745, 7.101, 8.806], [7.882, 7.853, 7.669], [10.353, 6.924, 7.917], [0.18, 9.593, 12.788], [9.006, 6.479, 12.496], [0.322, 7.215, 9.476], [8.528, 7.244, 11.227], [9.156, 2.46, 11.103], [0.818, 5.842, 10.206], [7.291, 6.694, 8.658], [4.309, 4.074, 6.954], [2.455, 7.994, 13.486], [6.034, 9.247, 11.922], [3.362, 9.729, 8.464], [4.557, 2.524, 7.266], [8.149, 4.062, 5.656], [8.451, 0.153, 7.53], [8.473, 1.536, 8.398], [9.733, 7.988, 10.403], [3.983, 10.44, 9.813], [7.405, 5.312, 7.81], [1.485, 8.331, 9.409], [3.285, 7.091, 8.03], [7.002, 2.208, 8.468], [9.685, 7.836, 5.614], [2.189, 4.296, 17.496], [5.013, 3.948, 16.456], [7.888, 6.3, 10.082], [3.423, 4.355, 16.509], [1.991, 10.21, 14.565], [1.17, 8.911, 13.855], [1.773, 3.639, 13.763], [8.876, 1.275, 9.943], [9.192, 2.74, 16.97], [4.376, 4.826, 8.389], [2.97, 2.406, 11.301], [7.94, 3.299, 11.742], [0.274, 4.195, 14.028], [0.999, 4.268, 9.758], [0.984, 4.418, 8.145], [2.903, 0.889, 10.596], [2.517, 4.333, 19.135], [9.368, 2.627, 7.638], [9.67, 1.448, 12.233], [7.318, 6.586, 5.484], [1.026, 5.926, 5.888], [5.529, 4.662, 6.028], [0.487, 9.844, 19.34], [3.736, 6.369, 21.796], [6.223, 1.122, 23.555], [3.736, 9.868, 21.798], [1.529, 2.655, 19.678], [6.265, 6.369, 21.598], [1.018, 6.365, 21.619], [7.527, 4.073, 19.147], [6.222, 4.62, 23.552], [3.423, 1.115, 23.616], [5.016, 0.98, 19.968], [8.663, 8.116, 23.618], [0.977, 4.615, 23.575], [6.223, 8.125, 23.548], [8.992, 2.862, 21.804], [0.447, 0.132, 17.473], [6.859, 10.067, 19.556], [6.258, 9.862, 16.05], [3.603, 6.72, 18.388], [10.358, 4.107, 19.777], [5.011, 4.61, 20.0], [6.265, 9.876, 21.594], [2.274, 6.366, 23.199], [5.014, 8.423, 19.95], [5.944, 2.892, 19.415], [1.819, 1.091, 16.212], [10.11, 1.114, 22.099], [9.644, 9.565, 16.26], [7.516, 9.867, 23.183], [2.805, 4.797, 13.401], [1.019, 9.867, 21.618], [7.539, 1.443, 19.416], [5.24, 2.798, 17.597], [2.274, 2.864, 23.198], [7.926, 8.557, 15.936], [10.107, 4.613, 22.101], [6.912, 7.428, 18.401], [7.515, 6.366, 23.186], [2.274, 9.866, 23.199], [8.992, 9.864, 21.802], [10.433, 8.11, 17.524], [2.177, 8.798, 19.221], [6.267, 2.865, 21.596], [3.753, 10.05, 18.942], [1.798, 2.463, 12.494], [10.274, 1.316, 19.906], [7.515, 2.863, 23.185], [3.423, 8.116, 23.615], [4.854, 4.618, 22.079], [9.004, 2.862, 18.92], [8.865, 7.372, 18.56], [1.02, 2.86, 21.616], [3.738, 2.867, 21.8], [6.894, 6.684, 16.051], [5.3, 6.424, 19.104], [3.284, 0.136, 17.108], [4.853, 8.12, 22.077], [4.855, 1.118, 22.079], [5.733, 5.336, 17.109], [0.979, 8.117, 23.576], [8.661, 4.613, 23.616], [6.771, 0.124, 12.382], [10.108, 8.116, 22.101], [8.637, 9.464, 18.754], [10.267, 7.925, 20.025], [5.355, 8.126, 15.707], [0.979, 1.118, 23.576], [8.665, 1.112, 23.617], [0.199, 8.246, 15.01], [8.993, 6.366, 21.806], [3.422, 4.618, 23.614], [2.143, 2.54, 14.925], [2.286, 0.832, 19.593], [7.188, 5.721, 14.479], [3.776, 6.481, 12.559], [5.96, 2.063, 13.412], [0.676, 0.997, 13.289], [4.023, 9.166, 14.32], [5.217, 0.276, 14.685], [1.18, 5.534, 17.301], [8.854, 10.188, 11.859], [8.684, 4.55, 13.432], [1.731, 6.6, 19.313], [5.418, 3.458, 15.011], [10.232, 0.97, 15.18], [5.722, 10.058, 17.959], [1.505, 2.768, 17.55], [8.035, 0.522, 16.211], [0.066, 6.555, 16.114], [5.239, 8.282, 12.95]]}, "structure_after_r2SCAN": {"cell_angstrom": [10.5, 10.5, 29.0], "elements": "Si Si Si O O Si O Si O O O O O Si O Si O Si O O O Si O O Si O O O O O Si Si Si O Si Si O Si O O O O Si O Si O O O O O Si Si O O O Si Si O O O Si O O Si O O O O O O O O Hf O O O Hf O O O O O O O O O O O Hf Hf O O O O Hf O Hf Hf Hf Hf Hf O O O O Hf O Hf O Hf Hf O O O O Hf O O Hf O Hf Hf Hf O O Hf Hf O Hf Hf O O O O Hf O O O O O O O O O O O Y Y Mg Mg O O Mg Y Y O O O O O Mg O", "tags": "100000100111101010100010000011111100110000011010001111111110111101101000122212212212222111111221112121211212122211211122211221112212212111221221111111111111111111", "positions_angstrom": [[8.646, 1.592, 15.482], [4.351, 6.326, 8.964], [2.448, 8.462, 8.116], [2.838, 4.144, 6.276], [7.627, 9.33, 5.418], [5.653, 1.527, 7.865], [5.096, 0.864, 9.181], [7.677, 0.293, 6.112], [6.146, 0.677, 6.546], [7.913, 2.49, 14.397], [3.961, 6.296, 10.524], [2.407, 3.596, 10.23], [8.521, 5.866, 16.522], [7.079, 5.138, 6.218], [7.444, 8.534, 11.346], [1.261, 4.443, 6.525], [4.317, 2.575, 11.98], [0.442, 7.311, 6.466], [4.765, 9.508, 10.803], [1.574, 8.473, 6.732], [0.241, 3.421, 5.724], [9.214, 2.897, 6.041], [10.304, 3.419, 10.363], [8.537, 1.519, 5.382], [8.112, 7.9, 6.048], [5.745, 7.101, 8.806], [7.882, 7.853, 7.669], [10.353, 6.924, 7.917], [0.065, 9.544, 12.61], [8.877, 6.5, 12.538], [0.315, 7.216, 9.472], [8.483, 7.245, 11.22], [9.171, 2.494, 11.062], [0.801, 5.845, 10.215], [7.291, 6.694, 8.658], [4.309, 4.074, 6.954], [2.367, 7.888, 13.23], [5.989, 9.221, 11.871], [3.362, 9.729, 8.464], [4.557, 2.524, 7.266], [8.149, 4.062, 5.656], [8.451, 0.153, 7.53], [8.473, 1.536, 8.398], [9.709, 7.954, 10.402], [3.935, 10.48, 9.804], [7.405, 5.312, 7.81], [1.474, 8.334, 9.404], [3.285, 7.091, 8.03], [7.002, 2.208, 8.468], [9.685, 7.836, 5.614], [1.872, 3.993, 17.447], [4.704, 3.688, 16.414], [7.872, 6.277, 10.084], [3.124, 4.107, 16.481], [1.844, 10.051, 14.385], [1.049, 8.757, 13.611], [1.611, 3.657, 13.785], [8.871, 1.265, 9.945], [8.899, 2.308, 16.905], [4.376, 4.826, 8.389], [2.89, 2.445, 11.293], [7.977, 3.404, 11.613], [0.175, 4.414, 14.174], [1.014, 4.29, 9.742], [0.984, 4.418, 8.145], [2.835, 0.929, 10.576], [2.138, 3.963, 19.092], [9.368, 2.627, 7.638], [9.611, 1.499, 12.238], [7.318, 6.586, 5.484], [1.026, 5.926, 5.888], [5.529, 4.662, 6.028], [0.142, 9.439, 19.083], [3.368, 5.898, 21.653], [5.855, 0.651, 23.412], [3.368, 9.397, 21.655], [1.156, 2.242, 19.543], [5.897, 5.898, 21.455], [0.65, 5.894, 21.476], [7.153, 3.584, 19.03], [5.854, 4.149, 23.41], [3.056, 0.644, 23.473], [4.6, 0.542, 19.839], [8.295, 7.645, 23.476], [0.61, 4.144, 23.432], [5.855, 7.654, 23.405], [8.624, 2.391, 21.661], [0.159, -0.178, 17.241], [6.549, 9.444, 19.4], [6.03, 9.583, 15.921], [3.372, 6.256, 18.365], [9.975, 3.602, 19.666], [4.676, 4.151, 19.873], [5.897, 9.405, 21.451], [1.907, 5.895, 23.056], [4.71, 8.001, 19.81], [5.581, 2.398, 19.3], [1.555, 0.848, 16.087], [9.742, 0.642, 21.956], [9.459, 9.247, 15.932], [7.148, 9.396, 23.04], [2.724, 4.761, 13.5], [0.651, 9.396, 21.475], [7.139, 0.922, 19.286], [4.876, 2.476, 17.483], [1.906, 2.393, 23.056], [7.692, 8.232, 15.935], [9.739, 4.142, 21.958], [6.708, 7.137, 18.447], [7.148, 5.895, 23.043], [1.906, 9.395, 23.056], [8.624, 9.393, 21.659], [10.207, 7.878, 17.24], [1.859, 8.392, 19.033], [5.899, 2.394, 21.453], [3.417, 9.662, 18.766], [1.658, 2.561, 12.432], [9.917, 0.848, 19.775], [7.147, 2.392, 23.042], [3.055, 7.645, 23.472], [4.486, 4.147, 21.936], [8.608, 2.344, 18.839], [8.665, 7.054, 18.193], [0.652, 2.389, 21.474], [3.37, 2.396, 21.657], [6.584, 6.383, 15.805], [5.088, 5.972, 19.015], [2.989, -0.182, 16.957], [4.485, 7.649, 21.934], [4.487, 0.647, 21.936], [5.498, 5.062, 17.008], [0.611, 7.646, 23.433], [8.294, 4.142, 23.474], [6.73, 0.089, 12.363], [9.74, 7.645, 21.958], [8.411, 9.114, 18.63], [9.942, 7.432, 19.801], [5.117, 7.86, 15.538], [0.611, 0.646, 23.433], [8.297, 0.641, 23.474], [0.084, 8.007, 14.729], [8.625, 5.894, 21.664], [3.054, 4.146, 23.471], [1.794, 2.384, 14.821], [1.897, 0.407, 19.396], [6.676, 5.556, 14.128], [3.868, 6.328, 12.573], [5.78, 1.906, 13.435], [0.649, 0.943, 13.196], [3.808, 9.075, 14.129], [5.003, 0.102, 14.61], [0.857, 5.233, 17.254], [8.778, 10.254, 11.728], [8.481, 4.529, 13.374], [1.471, 6.228, 19.275], [5.148, 3.256, 14.972], [10.041, 0.767, 15.004], [5.432, 9.666, 17.806], [1.227, 2.454, 17.426], [7.8, 0.207, 15.802], [-0.061, 6.043, 15.701], [5.215, 8.234, 12.888]]}, "run_times": ["melt and quench of 2 cells with the learned potential PET-MAD, 64 runs (162 atoms): 3,751 to 5,517 s each on 4 vCPUs (AMD EPYC).", "r²SCAN relaxation, 128 runs (162 atoms): 134 to 1,151 s each on 16 vCPUs (AMD EPYC, Intel Xeon).", "HSE06 single point, 4 runs (162 atoms): 426 to 586 s each on 16 vCPUs (AMD EPYC)."]}